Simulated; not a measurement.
{"material": "amorphous SiO₂/largely crystalline HfO₂ with an oxide layer of 75% Li and 25% Pr", "family": "dipole layers between amorphous silica and largely crystalline hafnia", "design": {"dopant": "Pr", "codopant": "Li", "share": 75}, "added_cations_1e14_per_cm2": {"Li": 5.44, "Pr": 1.81}, "method": "Learned potentials made this structure. NEP89 quenched the two films, and PET-MAD relaxed them, and then, with every mass set to 25 u, melted the middle of the stack at 5000 K, held it at 3200 K for 4.5 ps, cooled it to 1400 K in 9 ps and then to 100 K, and relaxed it. r²SCAN in our DFT code at 500 eV (PAW, Γ point, dipole correction) then relaxed it for up to 12 steps, towards 0.12 eV/Å. Atoms tagged 0 stayed where the potentials put them, and those tagged 2 moved as one body. The undoped stacks' and crystalline oxides' values were calculated beforehand in our DFT code, with the same PAW files. A threshold shift is the vacuum step of a blank, which is the same stack with a layer of HfO₂, less this stack's. The learned potential is poor for open 4f shells, so it melted La in place of Pr, and only the DFT relaxation tells the two apart. There Pr is trivalent, with its 4f electrons held in the core, so their levels are left out of the gap.", "check_against_measurements": "This method missed its check: for six elements, differences between mean shifts were 0.32 V off, where 0.25 was allowed and predicting no change gives 0.44. That supports a large change's direction, and not its size. The other quantities are unchecked. No measured shift was compared for Li. No measured shift was compared for Pr.", "limits": "There is no silicon channel, gate metal or fixed charge, and the layer was put at the interface by hand. The potentials have no explicit long-range electrostatics. PET-MAD's energies favour large dipoles more than r²SCAN's do, so it probably exaggerates differences between layers. The slab's free faces can set its gap. The melt's height is fixed by an assumed volume for each oxide, which the added thickness mostly repeats.", "note": "This is one small glass. Its step scatters from glass to glass by 0.6 to 1.2 V, depending on the layer, so only the mean of many is a prediction. A state's shares are as our DFT code divides it among the atoms, and another division would give other shares.", "caution": "Some of these results are doubtful; see the notes after them.", "zero_of_the_shifts": "The blank only adds HfO₂ to HfO₂, which should shift nothing, yet its vacuum step lies 0.26 ± 0.05 V from that of the stack with no layer, for an unknown cause. So the zero of these shifts is unsure by about that much, and those from the blank were mostly more negative than the measured ones.", "threshold_shift_of_all_cells_V": {"mean": -0.906, "standard_error": 0.068, "cells": 128, "mean_from_the_stack_with_no_layer": -0.641}, "r2SCAN": {"vacuum_step_hafnia_less_silica_eV": -0.44, "slab_gap_eV": 4.166, "highest_filled_state_shares": {"Si": 0.0, "O": 0.96, "Hf": 0.04, "Li": 0.0, "Pr": 0.0}, "lowest_empty_state_shares": {"Si": 0.0, "O": 0.4, "Hf": 0.59, "Li": 0.0, "Pr": 0.0}, "threshold_shift_V": -1.472, "largest_force_left_eV_per_angstrom": 0.537, "dopants": {"Li": {"effective_coordination_number": 3.25, "oxygen_bond_angstrom": 1.971, "share_of_its_oxygens_on_Si": 0.82, "share_of_its_oxygens_on_Hf": 0.41}, "Pr": {"effective_coordination_number": 6.09, "oxygen_bond_angstrom": 2.447, "share_of_its_oxygens_on_Si": 0.79, "share_of_its_oxygens_on_Hf": 0.57}}, "Si_O_Si_bridges": 39, "oxygens_on_one_Si": 18, "O_O_bonds": 0}, "structure_from_the_learned_potentials": {"cell_angstrom": [10.5, 10.5, 28.0], "elements": "Si Si O O O O Si Si O Si Si Si O O Si O O O O O Si Si Si O Si Si O O Si Si O Si O O O O O Si Si O O O O O O O O O O O Si O Si O O O Si O O O Si O O O O O O O O Si Si O O O O O O O O Hf Hf O Hf Hf O O Hf O O Hf Hf O O O Hf O O O O O O O Hf O O Hf Hf Hf Hf O O Hf Hf O O O Hf Hf O O O O O O Hf O O Hf Hf O O O O Hf O O Hf O O O Hf O Hf O O O Li O Pr Li O Pr Li Li O O Li Li", "tags": "01010001011101111101010101100000111011110001101110110101101000011001101012222211222222211221121212121111111222211221222111212212121221111122111111111111111111", "positions_angstrom": [[0.085, 1.847, 6.335], [1.003, 8.097, 9.343], [5.733, 1.923, 8.997], [10.156, 3.208, 10.152], [9.48, 2.924, 5.704], [9.494, 8.159, 6.275], [8.336, 3.964, 6.33], [2.896, 1.494, 12.512], [6.788, 7.422, 6.045], [3.675, 4.173, 11.313], [6.808, 1.726, 10.197], [7.415, 0.47, 14.509], [6.843, 3.628, 5.756], [1.735, 4.996, 14.392], [5.524, 10.401, 12.275], [5.132, 4.929, 11.515], [5.839, 3.738, 13.832], [7.056, 0.699, 16.067], [8.656, 5.58, 6.226], [9.601, 8.992, 12.607], [0.212, 9.227, 6.626], [0.143, 2.141, 11.322], [4.4, 2.756, 8.602], [10.15, 2.98, 12.624], [8.275, 7.118, 6.707], [8.79, 7.559, 9.756], [1.032, 9.009, 10.708], [4.267, 8.167, 5.263], [3.259, 9.254, 6.014], [3.869, 7.798, 8.382], [1.657, 8.867, 5.902], [5.261, 3.991, 6.017], [8.659, 1.468, 14.134], [7.668, 5.038, 12.591], [0.082, 6.143, 12.709], [4.216, 2.88, 5.392], [3.954, 0.367, 12.028], [5.888, 6.077, 16.398], [6.384, 4.124, 12.368], [3.632, 3.484, 9.843], [1.594, 2.156, 5.786], [10.28, 0.24, 6.139], [2.362, 7.375, 8.81], [4.766, 7.838, 9.728], [2.49, 1.367, 14.055], [8.092, 7.309, 8.327], [8.238, 1.684, 9.448], [3.711, 2.942, 12.398], [6.738, 2.896, 11.317], [3.715, 9.208, 7.584], [9.648, 2.755, 14.161], [6.154, 0.777, 13.502], [5.203, 6.975, 5.942], [9.166, 4.19, 14.713], [8.313, 3.641, 7.911], [9.957, 0.712, 11.235], [10.044, 9.593, 11.221], [0.012, 2.103, 7.936], [10.327, 6.97, 9.594], [4.516, 6.73, 7.382], [3.172, 1.799, 6.063], [5.078, 5.465, 5.317], [3.427, 1.845, 7.674], [2.44, 5.121, 11.739], [7.761, 7.032, 10.854], [3.462, 0.288, 5.506], [4.916, 3.97, 7.629], [7.181, 5.094, 16.571], [6.416, 0.319, 10.92], [9.313, 2.744, 8.804], [1.636, 5.918, 13.011], [0.502, 9.185, 8.244], [7.951, 8.734, 17.213], [4.46, 4.191, 20.924], [1.983, 2.436, 22.682], [4.792, 5.941, 22.736], [10.042, 2.434, 22.736], [1.983, 5.938, 22.682], [4.222, 2.307, 16.808], [2.758, 8.317, 15.005], [3.349, 9.438, 21.209], [7.232, 9.439, 22.68], [5.937, 7.687, 22.31], [0.686, 4.183, 22.311], [4.46, 0.689, 20.925], [1.932, 7.688, 20.723], [0.685, 7.684, 22.31], [3.267, 5.828, 19.072], [7.529, 9.348, 14.5], [0.688, 0.684, 22.311], [8.6, 9.437, 21.208], [2.448, 7.294, 16.591], [9.713, 4.196, 17.541], [9.712, 0.685, 20.924], [3.969, 4.131, 18.065], [7.182, 7.684, 20.723], [1.716, 1.788, 11.426], [1.983, 9.436, 22.682], [0.611, 8.814, 18.285], [7.234, 5.94, 22.683], [9.922, 6.706, 16.214], [3.285, 9.373, 19.045], [7.713, 4.288, 18.392], [5.789, 10.337, 18.063], [4.34, 9.346, 15.556], [2.219, 7.584, 18.532], [0.777, 4.208, 18.856], [3.349, 5.94, 21.209], [5.935, 0.687, 22.311], [4.791, 9.437, 22.735], [7.23, 2.436, 22.68], [0.953, 0.704, 15.816], [9.479, 7.578, 17.987], [10.043, 5.935, 22.733], [1.932, 4.187, 20.726], [5.587, 8.822, 12.288], [8.599, 2.434, 21.21], [8.6, 5.935, 21.208], [4.789, 2.44, 22.737], [8.983, 9.768, 19.168], [3.47, 2.427, 19.158], [2.609, 7.233, 13.274], [9.71, 4.183, 20.925], [1.211, 9.489, 14.971], [3.349, 2.439, 21.208], [7.182, 0.686, 20.724], [0.366, 2.312, 19.195], [5.934, 4.188, 22.312], [0.208, 4.923, 15.91], [7.18, 4.189, 20.726], [8.018, 2.287, 18.8], [1.932, 0.689, 20.724], [9.71, 7.686, 20.921], [7.747, 0.43, 18.007], [1.858, 4.198, 17.175], [4.539, 5.149, 16.274], [0.351, 0.371, 18.904], [5.769, 4.343, 18.562], [4.461, 7.689, 20.922], [10.042, 9.435, 22.735], [3.961, 0.737, 18.155], [0.58, 6.276, 18.737], [6.223, 8.856, 16.15], [8.426, 6.08, 19.059], [6.271, 7.02, 15.09], [2.006, 0.632, 17.464], [5.889, 7.686, 19.261], [5.635, 7.29, 17.461], [3.741, 3.421, 14.853], [7.335, 4.456, 14.784], [9.877, 0.6, 17.094], [8.308, 7.334, 13.324], [3.977, 8.013, 11.642], [9.492, 4.786, 11.945], [0.393, 2.527, 15.16], [8.969, 9.157, 10.046], [5.974, 6.391, 10.333], [6.307, 8.811, 10.449]]}, "structure_after_r2SCAN": {"cell_angstrom": [10.5, 10.5, 28.0], "elements": "Si Si O O O O Si Si O Si Si Si O O Si O O O O O Si Si Si O Si Si O O Si Si O Si O O O O O Si Si O O O O O O O O O O O Si O Si O O O Si O O O Si O O O O O O O O Si Si O O O O O O O O Hf Hf O Hf Hf O O Hf O O Hf Hf O O O Hf O O O O O O O Hf O O Hf Hf Hf Hf O O Hf Hf O O O Hf Hf O O O O O O Hf O O Hf Hf O O O O Hf O O Hf O O O Hf O Hf O O O Li O Pr Li O Pr Li Li O O Li Li", "tags": "01010001011101111101010101100000111011110001101110110101101000011001101012222211222222211221121212121111111222211221222111212212121221111122111111111111111111", "positions_angstrom": [[0.085, 1.847, 6.335], [1.012, 8.105, 9.344], [5.733, 1.923, 8.997], [10.171, 3.302, 10.081], [9.48, 2.924, 5.704], [9.494, 8.159, 6.275], [8.336, 3.964, 6.33], [3.013, 1.813, 12.359], [6.788, 7.422, 6.045], [3.856, 4.38, 11.168], [6.831, 1.684, 10.18], [7.534, 0.561, 14.328], [6.843, 3.628, 5.756], [2.046, 4.999, 14.109], [5.456, 10.596, 12.301], [5.356, 5.048, 11.293], [6.106, 3.987, 13.651], [7.504, 0.679, 15.945], [8.656, 5.58, 6.226], [9.803, 9.052, 12.582], [0.212, 9.227, 6.626], [0.263, 2.25, 11.213], [4.4, 2.756, 8.602], [10.327, 3.107, 12.498], [8.275, 7.118, 6.707], [8.761, 7.716, 9.758], [1.155, 9.05, 10.668], [4.267, 8.167, 5.263], [3.259, 9.254, 6.014], [3.869, 7.798, 8.382], [1.657, 8.867, 5.902], [5.261, 3.991, 6.017], [8.65, 1.648, 13.829], [7.983, 5.102, 12.2], [0.317, 6.225, 12.589], [4.216, 2.88, 5.392], [4.072, 0.777, 11.764], [6.361, 6.104, 16.26], [6.631, 4.26, 12.162], [3.674, 3.548, 9.797], [1.594, 2.156, 5.786], [10.28, 0.24, 6.139], [2.362, 7.375, 8.81], [4.767, 7.862, 9.729], [2.693, 1.579, 13.907], [8.092, 7.309, 8.327], [8.271, 1.65, 9.438], [3.808, 3.258, 12.351], [6.796, 2.892, 11.248], [3.715, 9.208, 7.584], [9.764, 2.809, 13.988], [6.139, 0.936, 13.524], [5.203, 6.975, 5.942], [9.382, 4.272, 14.556], [8.313, 3.641, 7.911], [10.161, 0.786, 11.192], [10.184, 9.664, 11.19], [0.012, 2.103, 7.936], [10.285, 7.038, 9.648], [4.516, 6.73, 7.382], [3.172, 1.799, 6.063], [5.078, 5.465, 5.317], [3.427, 1.845, 7.674], [2.622, 5.367, 11.454], [7.675, 7.353, 10.876], [3.462, 0.288, 5.506], [4.916, 3.97, 7.629], [7.678, 5.184, 16.495], [6.482, 0.277, 10.978], [9.313, 2.744, 8.804], [1.888, 6.028, 12.823], [0.502, 9.185, 8.244], [8.578, 8.6, 16.762], [5.104, 3.992, 20.54], [2.627, 2.237, 22.298], [5.436, 5.742, 22.352], [10.686, 2.234, 22.352], [2.628, 5.739, 22.298], [4.71, 2.186, 16.393], [3.48, 8.52, 14.617], [3.994, 9.239, 20.825], [7.876, 9.24, 22.296], [6.581, 7.488, 21.926], [1.33, 3.984, 21.927], [5.104, 0.49, 20.541], [2.576, 7.489, 20.339], [1.329, 7.485, 21.926], [3.891, 5.596, 18.7], [7.644, 9.446, 14.166], [1.332, 0.485, 21.927], [9.244, 9.238, 20.824], [3.191, 7.371, 16.11], [10.267, 4.01, 17.279], [10.356, 0.486, 20.54], [4.688, 3.786, 17.862], [7.826, 7.485, 20.339], [1.853, 2.034, 11.26], [2.627, 9.237, 22.298], [1.267, 8.641, 17.937], [7.878, 5.74, 22.299], [10.342, 6.653, 15.828], [3.899, 9.186, 18.648], [8.361, 4.124, 18.14], [6.461, 10.059, 17.91], [4.82, 9.697, 15.73], [2.893, 7.398, 18.09], [1.466, 4.008, 18.455], [3.993, 5.741, 20.825], [6.579, 0.488, 21.927], [5.436, 9.238, 22.351], [7.874, 2.237, 22.296], [1.41, 0.714, 15.501], [10.081, 7.485, 17.695], [10.687, 5.736, 22.349], [2.576, 3.988, 20.342], [5.097, 9.052, 12.557], [9.243, 2.235, 20.826], [9.244, 5.736, 20.824], [5.434, 2.241, 22.353], [9.585, 9.486, 18.804], [4.037, 2.1, 18.774], [2.877, 7.306, 13.07], [10.354, 3.984, 20.541], [1.853, 9.534, 14.634], [3.994, 2.24, 20.824], [7.826, 0.487, 20.34], [1.059, 2.14, 18.834], [6.579, 3.989, 21.928], [0.587, 4.856, 15.634], [7.824, 3.99, 20.342], [8.834, 2.123, 18.623], [2.576, 0.49, 20.34], [10.355, 7.487, 20.537], [8.392, 0.33, 17.83], [2.419, 3.961, 16.721], [5.113, 5.063, 16.206], [1.049, 0.198, 18.57], [6.521, 3.41, 18.087], [5.105, 7.49, 20.538], [10.686, 9.236, 22.351], [4.576, 0.447, 17.513], [1.226, 6.099, 18.154], [6.764, 8.879, 16.044], [9.085, 5.93, 18.74], [6.642, 7.036, 14.92], [2.527, 0.51, 17.091], [6.414, 8.015, 18.978], [6.104, 7.304, 17.317], [4.029, 3.607, 14.725], [7.542, 4.31, 14.798], [10.401, 0.445, 16.842], [8.748, 7.232, 13.377], [3.825, 8.05, 11.492], [9.784, 4.862, 11.634], [0.475, 2.452, 14.965], [9.09, 9.292, 10.012], [6.084, 6.459, 10.106], [6.239, 8.728, 10.773]]}, "notes_on_the_results": {"known_limit": "Where our DFT code holds a lanthanide's 4f shell in the core, it uses pslibrary's PAW files with an added f projector. That projector was set by agreement with VASP, so a repeat in VASP isn't wholly independent. "}, "run_times": ["melt and quench of 2 cells with the learned potential PET-MAD, 64 runs (158 atoms): 2,025 to 6,160 s each on 4 vCPUs (AMD EPYC, Intel Xeon).", "r²SCAN relaxation in our DFT code, 128 runs (158 atoms): 114 to 981 s each on 16 vCPUs (AMD EPYC, Intel Xeon).", "HSE06 single point in our DFT code, 4 runs (158 atoms): 711 to 928 s each on 16 vCPUs (Intel Xeon)."]}